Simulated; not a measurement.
{"series": "Dopants on 3.12% of the Sn sites of SnO₂ (8.6×10²⁰ cm⁻³)", "what_changes": "the dopant", "about": "These values are gathered from the members' own records, and the series may have further members that aren't given here. A pair of members is compared in the methods that have both. The methods disagree on it if two put it in opposite orders, each by more than any stated margin, and it's otherwise too close to tell if one is within that margin. Signs are counted likewise. A percentage is null where the mean size is within the margin. Agreement between methods doesn't show that they're right.", "quantities": [{"quantity": "free electrons for each dopant, with holes negative", "methods_and_checks": ["Plane-wave PAW calculations in VASP 6.6.1 (our patched build) of ordered supercells with the undoped lattice, on r²SCAN's structures (with rVV10 in a layered host), with no spin–orbit coupling. Our own script unfolds their bands onto the host's."], "agreement": {"margin": 0.15, "all methods": {"on_each_pair's_order": {"agree": 31, "disagree": 0, "too_close_to_tell": 24}}, "LAK against TASK": {"on_each_pair's_order": {"agree": 31, "disagree": 0, "too_close_to_tell": 24}, "mean_difference": 0.0382, "mean_absolute_difference_as_percent_of_the_mean_size": 14.6}, "r²SCAN against TASK": {"on_each_pair's_order": {"agree": 21, "disagree": 0, "too_close_to_tell": 24}, "mean_difference": 0.049, "mean_absolute_difference_as_percent_of_the_mean_size": 18.8}, "HSE06 against TASK": {"on_each_pair's_order": {"agree": 12, "disagree": 0, "too_close_to_tell": 16}, "mean_difference": 0.0, "mean_absolute_difference_as_percent_of_the_mean_size": 0.0}}}, {"quantity": "the gap between the cell's own filled and empty bands, at the undoped lattice, in eV", "methods_and_checks": ["Plane-wave PAW calculations in VASP 6.6.1 (our patched build) of ordered supercells with the undoped lattice, on r²SCAN's structures (with rVV10 in a layered host), with no spin–orbit coupling. Our own script unfolds their bands onto the host's. It's over the k-points that were run, and counts the dopant's own bands. It's negative where they overlap, and isn't given where the carriers are clearly free or a band is partly filled."], "agreement": {"margin": 0.01, "all methods": {"on_each_pair's_order": {"agree": 18, "disagree": 3}}, "LAK against TASK": {"on_each_pair's_order": {"agree": 18, "disagree": 3}, "mean_difference": -0.386, "mean_absolute_difference_as_percent_of_the_mean_size": 16.7}, "HSE06 against TASK": {"on_each_pair's_order": {"agree": 12, "disagree": 3}, "mean_difference": 0.202, "mean_absolute_difference_as_percent_of_the_mean_size": 7.6}, "r²SCAN against TASK": {"on_each_pair's_order": {"agree": 12, "disagree": 3}, "mean_difference": -0.834, "mean_absolute_difference_as_percent_of_the_mean_size": 31.3}}}, {"quantity": "the change in the gap between the host's band edges, at the undoped lattice, in eV", "methods_and_checks": ["Plane-wave PAW calculations in VASP 6.6.1 (our patched build) of ordered supercells with the undoped lattice, on r²SCAN's structures (with rVV10 in a layered host), with no spin–orbit coupling. Our own script unfolds their bands onto the host's. None of these functionals has the carriers' dynamical screening, which narrows a real doped crystal's gap, and only the hybrid has part of their exchange. The gap's narrowing by carriers missed our check: for Si in β-Ga₂O₃ and Zn in GaAs, HSE06 gave only about 12% of that inferred from measurements, and the meta-GGAs about 5%. For 11 isovalent dopants in tetrahedral hosts and In₂O₃, HSE06's change of gap, with the lattice free, always had the measured sign, and a median error of 0.02 eV, or 18% (15 to 34% in the meta-GGAs). It missed our check on the differences between one host's dopants. The array's shape matters. For 147 dopants in two shapes of cell, scaled to one concentration, r²SCAN's change of gap differed by a median of 0.012 eV (28% of it), and for one in ten by over 0.04 eV, or more than its own size. The edges are the host's own, at Γ and at Γ, and each is the mean of any states that the dopant splits, at one k-point of the cell. Its own states, a split-off one or another valley may lie further into the gap."], "agreement": {"margin": 0.01, "all methods": {"on_each_pair's_order": {"agree": 47, "disagree": 1, "too_close_to_tell": 7}}, "TASK against r²SCAN": {"on_each_pair's_order": {"agree": 48, "disagree": 0, "too_close_to_tell": 7}, "mean_difference": -0.00882, "mean_absolute_difference_as_percent_of_the_mean_size": 7.7}, "LAK against r²SCAN": {"on_each_pair's_order": {"agree": 49, "disagree": 0, "too_close_to_tell": 6}, "mean_difference": -0.00809, "mean_absolute_difference_as_percent_of_the_mean_size": 6.8}, "HSE06 against r²SCAN": {"on_each_pair's_order": {"agree": 25, "disagree": 1, "too_close_to_tell": 2}, "mean_difference": -0.024, "mean_absolute_difference_as_percent_of_the_mean_size": 19.9}}}, {"quantity": "the change in the gap once the lattice is free, in eV", "methods_and_checks": ["Plane-wave PAW calculations in VASP 6.6.1 (our patched build) of ordered supercells with the undoped lattice, on r²SCAN's structures (with rVV10 in a layered host), with no spin–orbit coupling. Our own script unfolds their bands onto the host's. None of these functionals has the carriers' dynamical screening, which narrows a real doped crystal's gap, and only the hybrid has part of their exchange. The gap's narrowing by carriers missed our check: for Si in β-Ga₂O₃ and Zn in GaAs, HSE06 gave only about 12% of that inferred from measurements, and the meta-GGAs about 5%. For 11 isovalent dopants in tetrahedral hosts and In₂O₃, HSE06's change of gap, with the lattice free, always had the measured sign, and a median error of 0.02 eV, or 18% (15 to 34% in the meta-GGAs). It missed our check on the differences between one host's dopants. The array's shape matters. For 147 dopants in two shapes of cell, scaled to one concentration, r²SCAN's change of gap differed by a median of 0.012 eV (28% of it), and for one in ten by over 0.04 eV, or more than its own size. The edges are the host's own, at Γ and at Γ, and each is the mean of any states that the dopant splits, at one k-point of the cell. Its own states, a split-off one or another valley may lie further into the gap. To that is added the undoped host's change of gap, in r²SCAN, under the strain that would free the doped cell."], "agreement": {"margin": 0.01, "all methods": {"on_each_pair's_order": {"agree": 47, "disagree": 2, "too_close_to_tell": 6}}, "TASK against r²SCAN": {"on_each_pair's_order": {"agree": 49, "disagree": 0, "too_close_to_tell": 6}, "mean_difference": -0.00873, "mean_absolute_difference_as_percent_of_the_mean_size": 11.2}, "LAK against r²SCAN": {"on_each_pair's_order": {"agree": 49, "disagree": 0, "too_close_to_tell": 6}, "mean_difference": -0.00855, "mean_absolute_difference_as_percent_of_the_mean_size": 10.4}, "HSE06 against r²SCAN": {"on_each_pair's_order": {"agree": 24, "disagree": 2, "too_close_to_tell": 2}, "mean_difference": -0.0241, "mean_absolute_difference_as_percent_of_the_mean_size": 29.7}}}, {"quantity": "the lattice's mean linear strain over the dopants' density, in Å³"}, {"quantity": "the scattering potential for electrons, in eV Å³", "methods_and_checks": ["Plane-wave PAW calculations in VASP 6.6.1 (our patched build) of ordered supercells with the undoped lattice, on r²SCAN's structures (with rVV10 in a layered host), with no spin–orbit coupling. Our own script unfolds their bands onto the host's. The array folds host states near the conduction edge onto each other, and the dopant's self-consistent potential mixes them. The scattering potential is the root-mean-square matrix element between those that first become nearly level, about 1.28 eV from the edge and 0.66 Å⁻¹ apart, times the cell's volume. Where a second band is nearly level at the same wavevector, the mean includes the element with it too, which may be zero by symmetry. In the Born approximation the rate of scattering between them goes as its square. It isn't a mobility, and says nothing of scattering between other states. It's left out where the dopant mixes them strongly with further levels. It hasn't been checked against measurements."], "agreement": {"margin": 10.0, "all methods": {"on_each_pair's_order": {"agree": 27, "disagree": 6, "too_close_to_tell": 13}}, "TASK against r²SCAN": {"on_each_pair's_order": {"agree": 23, "disagree": 1, "too_close_to_tell": 12}, "mean_difference": 14.8, "mean_absolute_difference_as_percent_of_the_mean_size": 25.7}, "LAK against r²SCAN": {"on_each_pair's_order": {"agree": 18, "disagree": 0, "too_close_to_tell": 10}, "mean_difference": 0.625, "mean_absolute_difference_as_percent_of_the_mean_size": 8.5}, "HSE06 against r²SCAN": {"on_each_pair's_order": {"agree": 11, "disagree": 0, "too_close_to_tell": 4}, "mean_difference": 5.5, "mean_absolute_difference_as_percent_of_the_mean_size": 14.9}}}, {"quantity": "the Fermi level's depth into the conduction band, in eV", "methods_and_checks": ["Plane-wave PAW calculations in VASP 6.6.1 (our patched build) of ordered supercells with the undoped lattice, on r²SCAN's structures (with rVV10 in a layered host), with no spin–orbit coupling. Our own script unfolds their bands onto the host's. The rise of the absorption edge, or of the Fermi level over the valence edge, missed our check: for 10 donors in oxides and GaN, HSE06's was always above the measured one, by a median of 0.24 eV, or 82%, and the meta-GGAs' by 0.23 to 0.29 eV. It had the right order in 39 of the 41 pairs of one lab's samples that differ by over 0.05 eV. Between two shapes of cell, for 120 donors and acceptors in r²SCAN, the dopant's effect on the Fermi level differed by a median of 0.006 eV (2% of its depth), and for one in ten by over 0.04 eV (9%). Its effect on the mass differed by under 4% of the mass for nine in ten."], "agreement": {"margin": 0.03, "all methods": {"on_each_pair's_order": {"agree": 3, "disagree": 0, "too_close_to_tell": 3}}, "LAK against TASK": {"on_each_pair's_order": {"agree": 3, "disagree": 0, "too_close_to_tell": 3}, "mean_difference": 0.106, "mean_absolute_difference_as_percent_of_the_mean_size": 13.2}, "r²SCAN against TASK": {"on_each_pair's_order": {"agree": 1, "disagree": 0, "too_close_to_tell": 2}, "mean_difference": 0.16, "mean_absolute_difference_as_percent_of_the_mean_size": 17.4}, "HSE06 against TASK": {"on_each_pair's_order": {"agree": 0, "disagree": 0, "too_close_to_tell": 1}, "mean_difference": 0.128, "mean_absolute_difference_as_percent_of_the_mean_size": 12.7}}}, {"quantity": "the electrons' optical mass, in free electron masses", "methods_and_checks": ["Plane-wave PAW calculations in VASP 6.6.1 (our patched build) of ordered supercells with the undoped lattice, on r²SCAN's structures (with rVV10 in a layered host), with no spin–orbit coupling. Our own script unfolds their bands onto the host's. The masses missed our check against measured plasma energies: for 10 pairs of host and dopant, HSE06's median error was 32%, and the meta-GGAs' 19 to 34%. In HSE06, Mo in In₂O₃ got no mass, and counts as a miss. P in Ge was within 1%, Sn in In₂O₃ about 10% too light, C in GaAs 45% too heavy, and Nb in SrTiO₃ 65% too light. Two labs' masses for Al in ZnO themselves differ by a factor of 1.8. Between two shapes of cell, for 120 donors and acceptors in r²SCAN, the dopant's effect on the Fermi level differed by a median of 0.006 eV (2% of its depth), and for one in ten by over 0.04 eV (9%). Its effect on the mass differed by under 4% of the mass for nine in ten."], "agreement": {"margin": 0.03, "all methods": {"on_each_pair's_order": {"agree": 0, "disagree": 0, "too_close_to_tell": 3}}, "r²SCAN against LAK": {"on_each_pair's_order": {"agree": 0, "disagree": 0, "too_close_to_tell": 3}, "mean_difference": -0.002, "mean_absolute_difference_as_percent_of_the_mean_size": 0.9}, "TASK against LAK": {"on_each_pair's_order": {"agree": 0, "disagree": 0, "too_close_to_tell": 3}, "mean_difference": -0.000333, "mean_absolute_difference_as_percent_of_the_mean_size": 4.2}, "HSE06 against LAK": {"on_each_pair's_order": {"agree": 0, "disagree": 0, "too_close_to_tell": 1}, "mean_difference": -0.0285, "mean_absolute_difference_as_percent_of_the_mean_size": 7.4}}}, {"quantity": "the electrons' optical mass over that of the undoped host's rigid bands with as many, less one, in %", "methods_and_checks": ["Plane-wave PAW calculations in VASP 6.6.1 (our patched build) of ordered supercells with the undoped lattice, on r²SCAN's structures (with rVV10 in a layered host), with no spin–orbit coupling. Our own script unfolds their bands onto the host's. Between two shapes of cell, for 120 donors and acceptors in r²SCAN, the dopant's effect on the Fermi level differed by a median of 0.006 eV (2% of its depth), and for one in ten by over 0.04 eV (9%). Its effect on the mass differed by under 4% of the mass for nine in ten."], "agreement": {"margin": 8.0, "all methods": {"on_each_pair's_order": {"agree": 0, "disagree": 0, "too_close_to_tell": 3}}, "r²SCAN against LAK": {"on_each_pair's_order": {"agree": 0, "disagree": 0, "too_close_to_tell": 3}, "mean_difference": 0.667, "mean_absolute_difference_as_percent_of_the_mean_size": null}, "TASK against LAK": {"on_each_pair's_order": {"agree": 0, "disagree": 0, "too_close_to_tell": 3}, "mean_difference": 1.33, "mean_absolute_difference_as_percent_of_the_mean_size": null}, "HSE06 against LAK": {"on_each_pair's_order": {"agree": 0, "disagree": 0, "too_close_to_tell": 1}, "mean_difference": -2.0, "mean_absolute_difference_as_percent_of_the_mean_size": null}}}, {"quantity": "the rise of the vertical absorption edge with electrons, at the undoped lattice, in eV", "methods_and_checks": ["Plane-wave PAW calculations in VASP 6.6.1 (our patched build) of ordered supercells with the undoped lattice, on r²SCAN's structures (with rVV10 in a layered host), with no spin–orbit coupling. Our own script unfolds their bands onto the host's. None of these functionals has the carriers' dynamical screening, which narrows a real doped crystal's gap, and only the hybrid has part of their exchange. The rise of the absorption edge, or of the Fermi level over the valence edge, missed our check: for 10 donors in oxides and GaN, HSE06's was always above the measured one, by a median of 0.24 eV, or 82%, and the meta-GGAs' by 0.23 to 0.29 eV. It had the right order in 39 of the 41 pairs of one lab's samples that differ by over 0.05 eV."], "agreement": {"margin": 0.03, "all methods": {"on_each_pair's_order": {"agree": 4, "disagree": 1, "too_close_to_tell": 1}}, "LAK against TASK": {"on_each_pair's_order": {"agree": 4, "disagree": 1, "too_close_to_tell": 1}, "mean_difference": 0.128, "mean_absolute_difference_as_percent_of_the_mean_size": 13.2}, "r²SCAN against TASK": {"on_each_pair's_order": {"agree": 1, "disagree": 1, "too_close_to_tell": 1}, "mean_difference": 0.192, "mean_absolute_difference_as_percent_of_the_mean_size": 17.9}, "HSE06 against TASK": {"on_each_pair's_order": {"agree": 1, "disagree": 0}, "mean_difference": 0.065, "mean_absolute_difference_as_percent_of_the_mean_size": 5.7}}}]}